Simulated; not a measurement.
{"formula": "Mg2PtAg", "space_group": "P4/mmm", "property": "Bader charges", "method": {"name": "r²SCAN, with Bader's analysis of the density", "program": "our DFT code", "known_error": "In our tests on over 100 crystals, our DFT code's and VASP's mean charges of an element differed by 0.01 e in the median, and by about 0.3 e at most, in perchlorates, where our DFT code's match a calculation with all the electrons."}, "notes": ["A Bader charge is not an oxidation state: in a salt it's usually smaller, and in an alloy it also counts how the atoms share the space.", "Our own script averages the atoms' charges, and gives any maximum of the density on a bond between two like atoms of a non-metal or metalloid to those atoms.", "Electrons between the atoms, as in an electride, count as an atom's unless the density has a maximum there.", "The values leave out spin–orbit coupling."], "values": {"mean_charges_e": {"Mg": 1.6, "Pt": -2.0, "Ag": -1.19}, "mean_basin_volumes_Å3": {"Mg": 5.6, "Pt": 28.8, "Ag": 27.0}}, "structure": {"cell": {"a": 3.11, "c": 6.938}, "sites": [["Mg", "2g", 0, 0, 0.23], ["Pt", "1c", 0.5, 0.5, 0], ["Ag", "1d", 0.5, 0.5, 0.5]], "relaxed_in": "r²SCAN", "starting_structure": "a calculated one from the Open Quantum Materials Database"}, "ground_state": {"method": "r²SCAN", "program": "our DFT code", "energy_above_hull_meV_per_atom": 26, "magnetic_order": "none"}, "notes_on_the_results": {"notes": ["The remaining notes are on the crystal's structure and ground state.", "The crystal lies 26 meV per atom above another structure of this formula, one from the Materials Project in space group Fm-3m."]}, "run_times": {"this_property": ["Our DFT code, r²SCAN single point with Bader charges (4 atoms, 3,072 k-points): 14 s on 4 vCPUs (AMD EPYC)."]}}